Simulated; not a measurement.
{"formula": "MnNiAs", "space_group": "P-62m", "property": "Raman spectrum", "method": {"name": "harmonic modes at Γ, from force constants by displacements in r²SCAN", "program": "The DFT code, with our own scripts for the modes and their symmetries", "known_error": "In our tests on 8 metals, half of 23 measured Raman lines were met within 2.1%, but three were 13 to 15% off."}, "notes": ["Only a few kinds of bond are examined in naming a mode's motion, so it may also stretch others.", "The lines' areas aren't calculated.", "The magnetic order has less symmetry than the atoms, and the modes are averaged over its domains, so any splitting that it causes is left out.", "Scattering by magnons is left out.", "The k-points can move a metal's low modes far: in our tests a denser mesh raised one by half in one metal, and made a large imaginary one real in another.", "The remaining notes are on the crystal's structure and ground state.", "A real form can lie above another if it is made at high pressure or temperature. DFT can also misrank two forms, as r²SCAN puts rutile above anatase, and hcp Co above bcc.", "r²SCAN can give a metal moments that are too large, or that the real one lacks, and can choose the wrong order.", "r²SCAN's large moments on Mn made several metals' volumes over 5% too large in our tests."], "caution": "Some of these results are doubtful; see the notes after them.", "structure": {"cell": {"a": 6.155, "c": 3.751}, "sites": [["Mn", "3f", 0.414, 0, 0], ["Ni", "3g", 0.7525, 0, 0.5], ["As", "1a", 0, 0, 0], ["As", "2d", "1/3", "2/3", 0.5]], "relaxed_in": "r²SCAN", "starting_structure": "a calculated one from the Materials Project"}, "values": {"lines_allowed_by_symmetry": 10, "strongest_line_cm-1": null, "strongest_line_percent_of_area": null, "strongest_line_efficiency_1e-9_per_cm_per_sr": null, "total_efficiency_1e-9_per_cm_per_sr": null, "lines": [{"frequency_cm-1": 115, "symmetry": "E′", "kinetic_energy_and_motion": "As 44%, Mn 29%, Ni 27%"}, {"frequency_cm-1": 123, "symmetry": "E″", "kinetic_energy_and_motion": "Ni 100%; stretches Ni–As"}, {"frequency_cm-1": 132, "symmetry": "E′", "kinetic_energy_and_motion": "Mn 42%, As 31%, Ni 27%"}, {"frequency_cm-1": 157, "symmetry": "A1′", "kinetic_energy_and_motion": "Mn 93%"}, {"frequency_cm-1": 158, "symmetry": "E″", "kinetic_energy_and_motion": "Mn 100%"}, {"frequency_cm-1": 161, "symmetry": "E′", "kinetic_energy_and_motion": "Mn 60%, Ni 36%"}, {"frequency_cm-1": 224, "symmetry": "E′", "kinetic_energy_and_motion": "As 62%, Mn 29%"}, {"frequency_cm-1": 225, "symmetry": "A1′", "kinetic_energy_and_motion": "Ni 93%; stretches Ni–As"}, {"frequency_cm-1": 250, "symmetry": "E′", "kinetic_energy_and_motion": "As 62%, Ni 31%; stretches Ni–As"}, {"frequency_cm-1": 254, "symmetry": "E′", "kinetic_energy_and_motion": "As 57%, Ni 39%; stretches Ni–As"}], "optical_modes_by_where_symmetry_allows_them": {"Raman": "2A1′ + 2E″", "infrared": "3A2″", "Raman and infrared": "6E′", "neither Raman nor infrared": "A1″ + 2A2′"}}, "ground_state": {"method": "r²SCAN", "program": "dft", "energy_above_hull_meV_per_atom": 18, "magnetic_order": "antiferromagnetic"}, "notes_on_the_results": {"notes": ["In r²SCAN the crystal has no gap, so any laser would be in resonance.", "A separate calculation of its harmonic spectrum, by frozen waves, found no imaginary mode at its own wavevectors.", "The remaining notes are on the crystal's structure and ground state.", "The crystal lies 18 meV per atom above another structure of this formula, one built by analogy with a form of MnNiSb, in space group F-43m.", "A non-collinear magnetic order, of which none was calculated, is likely to be lower.", "In its magnetic order, a distortion shifts atoms by up to 0.01 Å, which is averaged out in the structure that is given."]}, "run_times": {"this_property": ["r²SCAN finite-difference Γ-point phonons with their ground state (18 atoms, 352 k-points, spin-polarised): 2.9 h on 16 vCPUs (Intel Xeon)."]}}